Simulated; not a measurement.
{"formula": "RhTe2", "space_group": "Pa-3", "property": "plasma frequency and Fermi velocity", "method": {"name": "r²SCAN", "program": "The DFT code and BoltzTraP2 26.3.1", "known_error": "In our tests on 28 metals, its plasma frequencies missed the measured ones by 13% in the median and were mostly too high, most of all in the magnets Fe and FeSn, at 1.7 and 2.6 times the measured."}, "notes": ["BoltzTraP2 interpolated the bands from 295 irreducible k-points. The sums over the Fermi surface are at 300 K, without spin–orbit coupling. The plasma frequency is Drude's, unscreened. All electrons are taken to have one mean free path λ, which isn't calculated. Correlations that make electrons heavier are left out.", "The remaining notes are on the crystal's structure and ground state.", "A real form can lie above another if it is made at high pressure or temperature. DFT can also misrank two forms, as r²SCAN puts rutile above anatase, and hcp Co above bcc."], "structure": {"cell": {"a": 6.499}, "sites": [["Rh", "4a", 0, 0, 0], ["Te", "8c", 0.3687, 0.3687, 0.3687]], "relaxed_in": "r²SCAN", "starting_structure": "a measured one from the Crystallography Open Database"}, "values": {"plasma_frequency_eV": 4.01, "rms_fermi_velocity_1e5_m_per_s": 4.69, "resistivity_times_mean_free_path_1e-16_ohm_m2": 15.0}, "ground_state": {"method": "r²SCAN", "program": "dft", "energy_above_hull_meV_per_atom": 37, "magnetic_order": "none"}, "notes_on_the_results": {"notes": ["On their own k-mesh, these sums have 0.64 states per eV and atom at the Fermi level.", "The remaining notes are on the crystal's structure and ground state.", "The crystal lies 37 meV per atom above another structure of this formula, one built by analogy with a form of IrTe₂, in space group C2/m."]}, "run_times": {"this_property": ["r²SCAN single point with band energies (12 atoms, 250 k-points, bands at 22 k-points): 15 s on 4 vCPUs (AMD EPYC).", "r²SCAN single point with band energies, 6 runs (12 atoms, 250 k-points): from 9 s (bands at 48 k-points) to 25 s (bands at 320 k-points) on 16 vCPUs (AMD EPYC), summing to 1.9 min.", "BoltzTraP2, band interpolation and Boltzmann transport, 4 runs (12 atoms): from 3 s (4 bands, 22 irreducible k-points) to 5 s (5 bands, 295 irreducible k-points) on 4 vCPUs (AMD EPYC), summing to 15 s.", "Together these used 32 vCPU-minutes."]}}